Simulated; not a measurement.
{"material": "amorphous InGaZnO₄", "defect": "Ir in place of In", "method": "These results are calculated by density functional theory, in the hybrid HSE06 unless a key names another functional. The film is modelled by 6 periodic cells, with no surface, which were chosen from 8 for a low energy and a wide gap. First the learned potential PET-MAD-S 1.6 quenched them from the melt at about 60 K/ps, with springs to keep hot anions from pairing. r²SCAN then aged each by keeping whichever of over 100 local disturbances lowered it, and r²SCAN+rVV10 relaxed it to zero stress. Plain r²SCAN then relaxed its atoms once more. Each site is a random In atom of a cell. The film only relaxes about the defect, and isn't melted or annealed with it, so an impurity that was there during growth may be bonded otherwise. Our plane-wave PAW DFT code relaxed each charge at fixed volume and spin, first in r²SCAN (500 eV) from distorted starts and from the neighbouring charges' structures, and then in HSE06 (450 eV) from the best of those, at the k-point (¼, ¼, ¼), with Γ too for the band edges. Spin–orbit coupling and zero-point motion are left out. Charged cells have Kumagai and Oba's correction, and vertical levels that of Gake et al., both in our own code, with the film's dielectric constants from perturbation theory in r²SCAN, at Γ in one to three of its cells.", "known_error": "In our tests, mostly on vacancies, H and main-group guests in oxides and nitrides, a site's thermodynamic level in HSE06 moved by 0.05 eV in VASP at the same structures (root mean square), by 0.2 in a cell four times as large, and by 0.2 with 60% more starts, which moved a mean of six sites by 0.1. Most hardly moved, and a few by 1 eV or more. Those starts moved HSE06's vertical levels by 0.4 eV, and formation energies in both HSE06 and r²SCAN by 0.2, apart from two sites in Si₃N₄. Where we compared them, HSE06's gaps of such cells lay from about 1.5 eV under measured ones (SiO₂ and AlN) to about 1 over (Nb₂O₅), so whether a level near an edge is in a real film's gap isn't settled.", "check_against_measurements": "In HSE06, eleven vertical levels in amorphous oxides were 0.9 eV from measured absorption, photoemission and detrapping energies (root mean square), which misses our bar of 0.6, though an absorption also has the attraction that these leave out. The error in a change was 1.2 eV, against 2.1 for predicting none. HSE06's thermodynamic levels in two silicate glasses failed against redox potentials in melts: under 80% of pairs were in order, and changes were worse than predicting none. A melt compensates each charge and these cells don't, and the errors follow the defect's charge, by about 1 eV for each unit.", "definitions": "A level is the Fermi level at which two relaxed charges are equal in energy, whatever barrier lies between them. A vertical level keeps the atoms of its first charge, and has no attraction between electron and hole. Each method's edges are its own highest filled and lowest empty levels of the same cell with nothing added. They can be tail states, and they and the film's own traps can lie on the miscoordinated atoms that a fast quench leaves. U is the level at which a charge gains an electron less that at which it loses one. It is given only at sites where every carrier is on or beside the defect, and the spin on the Ir changes in both steps with no bond between anions made or broken, so its mean needn't be the difference of the mean levels. A carrier counts as spread if under about half of it lies in a sphere of 15 atoms' volume. So small a cell can't hold a shallow, hydrogen-like state. A state with no unpaired electron is spin-restricted. Each method has its own state of each charge, which is the lowest that it found, except that one with a spread carrier has to be 0.7 eV lower to count, and one with a carrier trapped elsewhere 0.5 eV. Charges that weren't tried can be lower, as the film itself can trap further carriers. A bond is any contact within 0.45 Å of the covalent radii's sum that no third atom bridges at over 80°. Formation energies have the Fermi level at the method's own valence edge, and exchange atoms with fcc Ir and tetragonal In. They leave out what the glass itself gained, where undoing the defect shows a gain. If the Ir held all the change, its formal valence would be the charge plus 3. An atom's spin or share is that in its Voronoi cell.", "charges_tried": ["+2", "+1", "0", "−1", "−2"], "site": "4 of 6", "place_angstrom": [2.72, 9.09, 8.07], "bonds_of_the_In_that_was_there_in_r2scan": "O at 2.08, O at 2.08, O at 2.18, O at 2.20, O at 2.23 Å", "the_host_cells_atoms_by_number_of_bonds_in_r2scan": {"Ga": {"4": 9, "5": 5, "6": 1}, "In": {"5": 5, "6": 10}, "O": {"3": 24, "4": 36}, "Zn": {"4": 11, "5": 4}}, "structure_before_relaxing_made_from_the_r2scan_host": {"lattice_angstrom": [[10.903, -0.011, -0.027], [-0.012, 10.698, -0.102], [-0.027, -0.1, 10.955]], "positions_angstrom": {"Ga1": [5.69, 5.49, 4.15], "Ga2": [9.83, 1.01, 4.79], "Ga3": [9.52, 4.23, 11.1], "Ga4": [4.11, -0.54, 3.29], "Ga5": [3.78, 9.61, 0.17], "Ga6": [2.34, 6.7, 9.95], "Ga7": [9.78, 8.36, 5.24], "Ga8": [8.16, 7.44, -0.08], "Ga9": [10.02, 4.22, 5.88], "Ga10": [1.46, 1.82, 6.13], "Ga11": [1.55, 4.39, 7.52], "Ga12": [-0.01, 6.71, 0.47], "Ga13": [7.14, 2.9, 5.71], "Ga14": [5.01, 8.21, 5.47], "Ga15": [5.27, 1.11, 8.09], "In16": [8.59, 1.51, 8.51], "In17": [6.26, 4.55, 12.26], "In18": [7.21, 10.22, 10.59], "In19": [3.75, 6.66, 1.92], "In20": [1.58, 0.93, 1.96], "In21": [7.14, 10.53, 5.3], "In22": [9.68, 1.56, 0.81], "In23": [7.26, 4.57, 8.95], "In24": [11.16, 9.44, 10.3], "In25": [0.88, 8.36, 2.6], "In26": [9.12, 5.59, 3.28], "In27": [4.13, 5.8, 7.1], "In28": [4.2, 4.17, -1.23], "In29": [3.87, 2.98, 3.33], "O30": [9.85, 7.59, 10.16], "O31": [3.21, 2.49, 10.66], "O32": [10.76, 5.06, 7.33], "O33": [8.02, 0.63, 1.49], "O34": [9.54, 3.87, 1.92], "O35": [7.96, 1.67, 4.49], "O36": [6.08, 3.6, 10.45], "O37": [9.01, 0.54, 6.68], "O38": [3.69, 0.23, 8.37], "O39": [5.23, 7.38, 3.78], "O40": [9.3, 10.7, 9.89], "O41": [10.69, 9.85, 1.39], "O42": [1.63, 2.57, 7.81], "O43": [3.7, 7.79, 6.78], "O44": [4.45, 4.93, 2.85], "O45": [3.91, 9.66, 4.97], "O46": [2.21, 10.51, 0.02], "O47": [7.72, 8.63, 1.25], "O48": [5.56, 3.63, 4.93], "O49": [2.52, 4.99, 6.0], "O50": [9.61, 8.48, 7.1], "O51": [2.04, 9.99, 3.12], "O52": [8.32, 4.37, 5.25], "O53": [5.74, 2.71, 2.07], "O54": [2.07, 6.73, 3.03], "O55": [0.3, 5.04, -0.19], "O56": [-0.04, 4.95, 4.36], "O57": [3.71, 8.11, 9.82], "O58": [3.05, 5.4, 11.16], "O59": [10.59, 1.43, 3.07], "O60": [8.25, 6.23, 7.98], "O61": [0.65, 8.06, 4.85], "O62": [8.11, 5.48, 10.88], "O63": [6.79, 0.59, 8.94], "O64": [1.24, 7.59, 8.7], "O65": [5.65, 6.68, 0.85], "O66": [0.68, 2.01, 0.3], "O67": [3.73, 1.06, 2.41], "O68": [1.96, 3.17, 2.44], "O69": [5.79, 6.15, 5.9], "O70": [6.55, 8.85, 6.33], "O71": [7.79, 3.18, 7.49], "O72": [5.41, 5.67, 8.77], "O73": [10.7, 2.55, 5.58], "O74": [2.7, 5.26, 8.66], "O75": [1.02, 10.36, 8.58], "O76": [4.71, 2.93, 8.02], "O77": [8.9, 2.84, 10.13], "O78": [7.13, 5.43, 2.98], "O79": [0.73, 0.15, 5.84], "O80": [7.06, 8.27, 9.62], "O81": [9.15, 9.87, 4.26], "O82": [2.93, 2.13, 5.09], "O83": [6.08, 10.27, 3.39], "O84": [8.66, 7.05, 4.75], "O85": [10.09, 7.01, 2.05], "O86": [5.94, 1.32, 6.31], "O87": [4.17, 8.82, 1.79], "O88": [1.47, 7.77, 0.44], "O89": [5.23, 10.69, 0.02], "Zn90": [7.69, 8.19, 7.76], "Zn91": [10.29, 6.86, 8.16], "Zn92": [1.55, 6.1, 4.72], "Zn93": [0.2, 3.35, 3.21], "Zn94": [1.78, 3.77, 0.58], "Zn95": [10.51, 10.23, 7.29], "Zn96": [5.43, 7.18, 9.97], "Zn97": [4.33, 2.7, 6.2], "Zn98": [8.96, 9.74, 2.29], "Zn99": [1.98, 9.57, 5.04], "Zn100": [7.74, 6.07, 6.13], "Zn101": [6.83, 1.35, 2.84], "Zn102": [2.18, 1.23, 9.48], "Zn103": [4.72, 1.74, 0.7], "Zn104": [6.16, 8.3, 2.34], "Ir105": [2.72, 9.09, 8.07]}}, "gap_in_hse06_ev": 2.78, "gap_in_r2scan_ev": 1.63, "levels": [{"charges": "+2/+1", "above_valence_edge_in_hse06_ev": 1.19, "below_conduction_edge_in_hse06_ev": 1.59, "above_valence_edge_in_r2scan_ev": 0.42}, {"charges": "+1/0", "above_valence_edge_in_hse06_ev": 1.9, "below_conduction_edge_in_hse06_ev": 0.88, "above_valence_edge_in_r2scan_ev": 1.17}, {"charges": "0/−1", "above_valence_edge_in_hse06_ev": 3.11, "below_conduction_edge_in_hse06_ev": -0.33, "above_valence_edge_in_r2scan_ev": 2.35, "notes_on_hse06": ["Here it lies above the conduction edge, so charge −1 is at best metastable."]}, {"charges": "−1/−2", "above_valence_edge_in_hse06_ev": 3.73, "below_conduction_edge_in_hse06_ev": -0.94, "above_valence_edge_in_r2scan_ev": 2.97, "notes_on_hse06": ["Here it lies above the conduction edge, so charge −2 is at best metastable."]}], "vertical_levels": [{"from_charge": "+2", "to_charge": "+1", "above_valence_edge_in_hse06_ev": 2.67, "below_conduction_edge_in_hse06_ev": 0.11}, {"from_charge": "+1", "to_charge": "+2", "above_valence_edge_in_hse06_ev": 0.09, "below_conduction_edge_in_hse06_ev": 2.69}, {"from_charge": "+1", "to_charge": "0", "above_valence_edge_in_hse06_ev": 3.08, "below_conduction_edge_in_hse06_ev": -0.3, "notes_on_hse06": ["Here it lies within the conduction band."]}, {"from_charge": "0", "to_charge": "+1", "above_valence_edge_in_hse06_ev": 0.96, "below_conduction_edge_in_hse06_ev": 1.82}, {"from_charge": "−1", "to_charge": "0", "above_valence_edge_in_hse06_ev": 2.18, "below_conduction_edge_in_hse06_ev": 0.6}, {"from_charge": "−2", "to_charge": "−1", "above_valence_edge_in_hse06_ev": 2.74, "below_conduction_edge_in_hse06_ev": 0.04}], "u_by_charge_in_hse06_ev": {"+1": 0.71, "0": 1.21, "−1": 0.61}, "gained_by_the_glass_itself_in_hse06_ev": 0.37, "gained_by_the_glass_itself_in_r2scan_ev": 0.49, "states_in_hse06": [{"charge": "+2", "unpaired_electrons": 2, "carriers": "on or beside the defect", "lowest_of_the_charges_tried_at_fermi_levels": "below 1.19 eV", "formation_energy_in_r2scan_ev": 1.15, "correction_included_in_hse06_ev": 0.38, "bonds_of_the_added_Ir": "O at 1.80, O at 1.90, O at 1.92, O at 1.99, O at 2.05 Å", "atoms_with_most_spin": [{"atom": "Ir105", "spin": 1.06}, {"atom": "O38", "spin": 0.38, "from_the_added_atom_angstrom": 1.8, "bonds": "Ir at 1.80, Zn at 1.96 Å"}, {"atom": "O64", "spin": 0.34, "from_the_added_atom_angstrom": 1.9, "bonds": "Ir at 1.90, Ga at 2.09, Zn at 2.13 Å"}], "other_minima": [{"uncorrected_energy_over_this_in_hse06_ev": 0.27, "unpaired_electrons": 2}], "unpaired_electrons_tried_in_either_method": [0, 2, 4], "starts": {"HSE06": 2, "r²SCAN": 36}, "largest_force_ev_per_angstrom": 0.045, "relaxed_positions_of_atoms_that_moved_over_0.15_angstrom": {"Ga3": [10.23, 3.87, 10.89], "Ga4": [4.04, -0.73, 3.29], "Ga5": [3.62, 9.69, 0.15], "Ga6": [1.79, 6.37, 10.14], "Ga8": [6.92, 7.31, 0.08], "Ga12": [-1.11, 6.85, 0.12], "Ga14": [5.03, 8.04, 5.65], "Ga15": [5.84, 1.9, 8.06], "In16": [8.74, 1.62, 8.58], "In17": [6.27, 4.32, 12.32], "In20": [1.65, 0.86, 2.24], "In21": [7.29, 10.46, 5.45], "In22": [9.8, 1.32, 1.05], "In23": [7.45, 4.7, 9.06], "In25": [0.92, 8.14, 2.36], "In26": [9.16, 5.68, 3.08], "In27": [4.52, 4.69, 6.79], "In28": [4.24, 4.35, -1.13], "In29": [3.97, 2.89, 3.65], "O30": [9.72, 7.99, 9.74], "O32": [10.84, 5.15, 7.2], "O34": [9.73, 4.02, 1.73], "O38": [3.29, -0.16, 7.64], "O40": [9.38, 10.96, 10.0], "O42": [1.43, 2.56, 7.92], "O43": [3.93, 7.86, 7.21], "O45": [3.83, 9.47, 5.01], "O46": [2.12, 10.79, 0.16], "O47": [7.44, 8.66, 1.23], "O48": [5.51, 3.7, 5.06], "O51": [2.02, 9.76, 3.1], "O52": [8.32, 4.35, 5.41], "O53": [5.72, 2.58, 2.21], "O55": [0.11, 5.59, -0.51], "O57": [3.55, 8.39, 9.63], "O58": [2.89, 5.36, 11.34], "O61": [0.59, 7.93, 4.77], "O62": [8.12, 5.85, 10.88], "O63": [6.88, 0.79, 9.02], "O64": [1.35, 7.58, 8.48], "O65": [5.51, 6.36, 0.69], "O66": [0.51, 2.5, 0.17], "O67": [3.76, 0.96, 2.63], "O68": [2.03, 2.99, 2.66], "O71": [7.28, 3.07, 7.55], "O72": [5.44, 5.54, 8.58], "O74": [2.56, 5.21, 8.85], "O76": [4.4, 2.99, 8.04], "O77": [9.05, 3.38, 9.61], "O80": [6.68, 8.34, 9.55], "O82": [3.01, 1.87, 5.27], "O83": [6.02, 10.25, 3.6], "O84": [8.58, 7.05, 4.59], "O85": [9.91, 7.27, 1.9], "O88": [1.4, 7.94, 0.29], "O89": [5.1, 10.74, -0.04], "Zn90": [7.83, 8.2, 7.94], "Zn94": [2.18, 3.76, 0.93], "Zn96": [5.09, 7.42, 8.72], "Zn97": [4.16, 0.53, 6.02], "Zn98": [8.94, 9.48, 2.24], "Zn99": [1.81, 9.43, 5.01], "Zn101": [6.84, 1.21, 2.91], "Zn102": [1.87, 1.54, 9.69], "Zn103": [4.64, 1.7, 0.83], "Zn104": [6.22, 8.52, 2.67], "Ir105": [2.56, 8.99, 8.11]}}, {"charge": "+1", "unpaired_electrons": 1, "carriers": "on or beside the defect", "lowest_of_the_charges_tried_at_fermi_levels": "above 1.19 eV and below 1.90 eV", "formation_energy_in_r2scan_ev": 1.57, "correction_included_in_hse06_ev": 0.05, "bonds_of_the_added_Ir": "O at 1.75, O at 1.88, O at 1.92, O at 2.04, Zn at 2.78 Å", "atoms_with_most_spin": [{"atom": "Ir105", "spin": 0.59}, {"atom": "O64", "spin": 0.29, "from_the_added_atom_angstrom": 1.7, "bonds": "Ir at 1.75, Zn at 2.18 Å"}, {"atom": "O38", "spin": 0.13, "from_the_added_atom_angstrom": 1.9, "bonds": "Ir at 1.88, Zn at 2.00, Zn at 2.03 Å"}], "other_minima": [{"uncorrected_energy_over_this_in_hse06_ev": 0.09, "unpaired_electrons": 3}, {"uncorrected_energy_over_this_in_hse06_ev": 0.33, "unpaired_electrons": 3}], "unpaired_electrons_tried_in_either_method": [1, 3, 5], "starts": {"HSE06": 5, "r²SCAN": 29}, "largest_force_ev_per_angstrom": 0.04, "relaxed_positions_of_atoms_that_moved_over_0.15_angstrom": {"Ga3": [10.15, 3.85, 10.75], "Ga4": [4.0, -0.73, 3.33], "Ga5": [3.67, 9.44, 0.17], "Ga6": [2.06, 6.42, 10.35], "Ga8": [6.99, 7.2, 0.08], "Ga9": [10.12, 4.4, 5.77], "Ga11": [1.61, 4.6, 7.59], "Ga12": [-0.85, 6.94, 0.08], "Ga14": [5.08, 8.03, 5.63], "Ga15": [5.88, 1.87, 8.06], "In16": [8.78, 1.6, 8.59], "In17": [6.89, 4.08, 12.16], "In19": [3.97, 6.54, 1.96], "In20": [1.62, 0.8, 2.14], "In21": [7.28, 10.47, 5.43], "In22": [9.65, 1.5, 1.13], "In23": [7.52, 4.73, 8.94], "In24": [11.13, 9.62, 10.32], "In25": [0.9, 8.23, 2.37], "In26": [9.11, 5.78, 3.12], "In27": [4.54, 4.6, 6.79], "In28": [4.4, 4.43, -0.97], "In29": [4.0, 2.86, 3.58], "O30": [9.76, 8.06, 9.66], "O31": [3.39, 2.52, 10.63], "O32": [10.88, 5.32, 7.13], "O33": [7.91, 0.49, 1.53], "O34": [9.03, 3.64, 1.29], "O36": [6.33, 3.54, 10.26], "O37": [9.05, 0.7, 6.71], "O38": [3.31, 0.1, 7.87], "O40": [9.37, 11.04, 10.07], "O41": [10.66, 10.02, 1.43], "O42": [1.52, 2.73, 7.78], "O43": [4.04, 8.12, 7.28], "O44": [4.24, 4.88, 3.22], "O45": [3.87, 9.46, 5.03], "O46": [2.17, 10.52, 0.24], "O47": [7.44, 8.6, 1.21], "O48": [5.56, 3.65, 5.09], "O50": [9.54, 8.58, 6.92], "O51": [2.02, 9.82, 3.19], "O52": [8.36, 4.43, 5.44], "O55": [0.23, 5.49, -0.4], "O56": [-0.09, 5.04, 4.12], "O57": [3.55, 7.72, 10.24], "O58": [2.98, 5.19, 11.45], "O60": [8.27, 6.32, 7.83], "O61": [0.55, 7.95, 4.68], "O62": [8.3, 5.86, 10.78], "O63": [6.92, 0.74, 9.03], "O64": [1.36, 7.78, 8.01], "O65": [5.69, 6.09, 0.73], "O66": [0.42, 2.58, 0.33], "O67": [3.8, 0.95, 2.59], "O68": [2.07, 2.9, 2.6], "O70": [6.67, 8.74, 6.34], "O71": [7.24, 3.07, 7.5], "O72": [5.43, 5.52, 8.56], "O73": [10.81, 2.72, 5.42], "O74": [2.61, 5.32, 8.91], "O76": [4.38, 2.92, 8.11], "O77": [9.25, 3.47, 9.22], "O78": [7.2, 5.15, 3.0], "O79": [0.63, 0.28, 5.71], "O80": [6.64, 8.26, 9.57], "O82": [3.05, 1.91, 5.26], "O83": [6.02, 10.28, 3.62], "O84": [8.53, 7.12, 4.58], "O85": [9.89, 7.26, 1.91], "O86": [5.9, 1.11, 6.35], "O88": [1.06, 7.82, 0.25], "O89": [5.07, 10.61, -0.11], "Zn90": [7.76, 8.24, 7.95], "Zn91": [10.22, 7.0, 8.01], "Zn92": [1.7, 6.08, 4.63], "Zn93": [0.42, 3.31, 3.44], "Zn94": [2.06, 3.59, 0.77], "Zn96": [4.9, 7.39, 8.88], "Zn97": [4.11, 0.51, 6.08], "Zn98": [8.93, 9.51, 2.19], "Zn99": [1.79, 9.42, 5.13], "Zn100": [7.64, 6.23, 6.03], "Zn102": [2.77, 1.72, 8.96], "Zn103": [4.62, 1.58, 0.81], "Zn104": [6.22, 8.58, 2.66], "Ir105": [2.49, 9.11, 7.81]}}, {"charge": "0", "unpaired_electrons": 2, "carriers": "on or beside the defect", "lowest_of_the_charges_tried_at_fermi_levels": "above 1.90 eV", "formation_energy_in_r2scan_ev": 2.74, "bonds_of_the_added_Ir": "O at 1.89, O at 1.92, O at 2.01, O at 2.02, Zn at 2.76 Å", "atoms_with_most_spin": [{"atom": "Ir105", "spin": 1.34}, {"atom": "O64", "spin": 0.3, "from_the_added_atom_angstrom": 1.9, "bonds": "Ir at 1.89, Zn at 2.07, Ga at 2.10 Å"}, {"atom": "O38", "spin": 0.23, "from_the_added_atom_angstrom": 1.9, "bonds": "Ir at 1.92, Zn at 1.96, Zn at 2.01 Å"}], "unpaired_electrons_tried_in_either_method": [0, 2, 4], "starts": {"HSE06": 1, "r²SCAN": 21}, "largest_force_ev_per_angstrom": 0.027, "relaxed_positions_of_atoms_that_moved_over_0.15_angstrom": {"Ga3": [10.13, 3.9, 10.73], "Ga4": [3.99, -0.73, 3.36], "Ga5": [3.68, 9.47, 0.18], "Ga6": [2.04, 6.56, 10.1], "Ga8": [6.96, 7.22, 0.08], "Ga9": [10.1, 4.4, 5.77], "Ga11": [1.61, 4.58, 7.55], "Ga12": [-0.87, 6.96, 0.07], "Ga14": [5.05, 8.03, 5.71], "Ga15": [5.87, 1.88, 8.05], "In16": [8.76, 1.6, 8.59], "In17": [6.87, 4.1, 12.17], "In19": [3.9, 6.53, 1.89], "In20": [1.62, 0.8, 2.17], "In21": [7.27, 10.45, 5.45], "In22": [9.65, 1.54, 1.13], "In23": [7.51, 4.74, 8.95], "In24": [11.11, 9.61, 10.35], "In25": [0.89, 8.23, 2.37], "In26": [9.09, 5.78, 3.12], "In27": [4.52, 4.65, 6.83], "In28": [4.39, 4.46, -0.97], "In29": [4.0, 2.88, 3.6], "O30": [9.67, 8.12, 9.7], "O31": [3.38, 2.54, 10.64], "O32": [10.9, 5.31, 7.1], "O33": [7.91, 0.5, 1.55], "O34": [9.02, 3.68, 1.3], "O36": [6.31, 3.55, 10.28], "O37": [9.04, 0.69, 6.72], "O38": [3.32, 0.11, 7.87], "O40": [9.34, 11.07, 10.1], "O41": [10.64, 10.03, 1.45], "O42": [1.51, 2.71, 7.77], "O43": [3.96, 8.01, 7.25], "O44": [4.25, 4.89, 3.16], "O45": [3.87, 9.48, 5.06], "O46": [2.16, 10.53, 0.27], "O47": [7.42, 8.6, 1.24], "O48": [5.53, 3.66, 5.09], "O50": [9.59, 8.56, 6.93], "O51": [2.0, 9.82, 3.23], "O52": [8.34, 4.42, 5.43], "O55": [0.17, 5.54, -0.54], "O56": [-0.11, 5.03, 4.12], "O57": [3.6, 7.75, 10.25], "O58": [2.9, 5.27, 11.36], "O60": [8.33, 6.3, 7.84], "O61": [0.55, 7.94, 4.7], "O62": [8.26, 5.87, 10.8], "O63": [6.9, 0.75, 9.02], "O64": [1.4, 7.6, 8.4], "O65": [5.66, 6.1, 0.73], "O66": [0.4, 2.64, 0.33], "O67": [3.8, 0.95, 2.61], "O68": [2.07, 2.92, 2.58], "O70": [6.68, 8.73, 6.39], "O71": [7.23, 3.08, 7.5], "O72": [5.47, 5.55, 8.59], "O73": [10.8, 2.71, 5.42], "O74": [2.69, 5.24, 8.83], "O76": [4.39, 2.93, 8.11], "O77": [9.21, 3.46, 9.23], "O78": [7.17, 5.19, 3.0], "O79": [0.61, 0.27, 5.71], "O80": [6.63, 8.28, 9.59], "O82": [3.03, 1.89, 5.24], "O83": [6.03, 10.28, 3.63], "O84": [8.54, 7.12, 4.59], "O85": [9.89, 7.25, 1.91], "O86": [5.91, 1.13, 6.33], "O88": [1.03, 7.83, 0.26], "O89": [5.08, 10.63, -0.07], "Zn90": [7.84, 8.21, 8.01], "Zn91": [10.34, 7.02, 8.05], "Zn92": [1.68, 6.09, 4.65], "Zn93": [0.43, 3.32, 3.44], "Zn94": [2.05, 3.65, 0.75], "Zn96": [4.9, 7.44, 8.83], "Zn97": [4.11, 0.51, 6.12], "Zn98": [8.91, 9.52, 2.2], "Zn99": [1.8, 9.39, 5.2], "Zn100": [7.66, 6.23, 6.06], "Zn101": [6.76, 1.22, 2.92], "Zn102": [2.79, 1.72, 8.94], "Zn103": [4.61, 1.6, 0.82], "Zn104": [6.19, 8.56, 2.68], "Ir105": [2.39, 9.12, 7.88]}}, {"charge": "−1", "unpaired_electrons": 1, "carriers": "on or beside the defect", "formation_energy_in_r2scan_ev": 5.08, "correction_included_in_hse06_ev": 0.2, "bonds_of_the_added_Ir": "O at 2.00, O at 2.02, O at 2.02, O at 2.02, Zn at 2.60 Å", "atoms_with_most_spin": [{"atom": "Ir105", "spin": 0.76}], "other_minima": [{"uncorrected_energy_over_this_in_hse06_ev": 0.65, "unpaired_electrons": 3, "carriers": "some away from the defect"}], "unpaired_electrons_tried_in_either_method": [1, 3], "starts": {"HSE06": 3, "r²SCAN": 24}, "largest_force_ev_per_angstrom": 0.018, "relaxed_positions_of_atoms_that_moved_over_0.15_angstrom": {"Ga3": [10.1, 3.9, 10.74], "Ga4": [3.97, -0.74, 3.37], "Ga5": [3.68, 9.48, 0.18], "Ga6": [2.03, 6.6, 10.04], "Ga8": [6.96, 7.22, 0.08], "Ga9": [10.08, 4.38, 5.76], "Ga11": [1.6, 4.58, 7.54], "Ga12": [-0.86, 6.97, 0.09], "Ga14": [5.06, 8.04, 5.71], "Ga15": [5.84, 1.87, 8.03], "In16": [8.74, 1.59, 8.57], "In17": [6.87, 4.11, 12.17], "In19": [3.87, 6.53, 1.86], "In20": [1.62, 0.79, 2.2], "In21": [7.27, 10.46, 5.44], "In22": [9.66, 1.52, 1.13], "In23": [7.51, 4.74, 8.95], "In24": [11.12, 9.59, 10.36], "In25": [0.9, 8.25, 2.41], "In26": [9.08, 5.8, 3.13], "In27": [4.49, 4.71, 6.86], "In28": [4.39, 4.47, -0.97], "In29": [3.99, 2.9, 3.59], "O30": [9.63, 8.13, 9.74], "O31": [3.38, 2.54, 10.63], "O32": [10.88, 5.29, 7.08], "O33": [7.92, 0.49, 1.55], "O34": [9.0, 3.66, 1.3], "O36": [6.31, 3.55, 10.29], "O38": [3.34, 0.2, 7.84], "O40": [9.3, 11.06, 10.09], "O41": [10.64, 10.05, 1.45], "O42": [1.5, 2.72, 7.77], "O43": [3.95, 7.98, 7.24], "O44": [4.26, 4.9, 3.12], "O45": [3.92, 9.49, 5.06], "O46": [2.17, 10.53, 0.3], "O47": [7.41, 8.6, 1.24], "O48": [5.51, 3.68, 5.08], "O50": [9.59, 8.57, 6.95], "O51": [1.99, 9.82, 3.29], "O52": [8.32, 4.41, 5.44], "O55": [0.15, 5.53, -0.52], "O56": [-0.13, 5.03, 4.11], "O57": [3.61, 7.76, 10.26], "O58": [2.87, 5.28, 11.31], "O60": [8.34, 6.3, 7.86], "O61": [0.54, 7.93, 4.69], "O62": [8.26, 5.86, 10.82], "O63": [6.87, 0.74, 9.0], "O64": [1.34, 7.52, 8.47], "O65": [5.65, 6.11, 0.73], "O66": [0.39, 2.64, 0.31], "O67": [3.8, 0.95, 2.61], "O68": [2.07, 2.93, 2.55], "O70": [6.68, 8.74, 6.41], "O71": [7.22, 3.07, 7.5], "O72": [5.49, 5.58, 8.61], "O73": [10.8, 2.71, 5.41], "O76": [4.4, 2.97, 8.1], "O77": [9.2, 3.45, 9.23], "O78": [7.17, 5.2, 3.0], "O79": [0.59, 0.28, 5.7], "O80": [6.63, 8.29, 9.59], "O82": [3.01, 1.92, 5.21], "O83": [6.05, 10.28, 3.62], "O84": [8.53, 7.12, 4.62], "O85": [9.87, 7.28, 1.93], "O86": [5.91, 1.17, 6.28], "O88": [1.02, 7.83, 0.3], "O89": [5.1, 10.63, -0.05], "Zn90": [7.86, 8.22, 8.03], "Zn91": [10.37, 7.03, 8.06], "Zn93": [0.44, 3.32, 3.44], "Zn94": [2.03, 3.66, 0.72], "Zn96": [4.9, 7.47, 8.82], "Zn97": [4.09, 0.54, 6.11], "Zn98": [8.91, 9.5, 2.2], "Zn99": [1.83, 9.34, 5.35], "Zn100": [7.66, 6.22, 6.08], "Zn101": [6.77, 1.22, 2.91], "Zn102": [2.8, 1.71, 8.93], "Zn103": [4.6, 1.61, 0.83], "Zn104": [6.17, 8.57, 2.68], "Ir105": [2.4, 9.11, 7.87]}}, {"charge": "−2", "unpaired_electrons": 0, "carriers": "on or beside the defect", "formation_energy_in_r2scan_ev": 8.05, "correction_included_in_hse06_ev": 0.52, "bonds_of_the_added_Ir": "O at 2.09, O at 2.10, O at 2.11, O at 2.19, Zn at 2.54 Å", "other_minima": [{"uncorrected_energy_over_this_in_hse06_ev": 0.1, "unpaired_electrons": 2, "carriers": "some away from the defect"}], "unpaired_electrons_tried_in_either_method": [0, 2, 4], "starts": {"HSE06": 2, "r²SCAN": 16}, "largest_force_ev_per_angstrom": 0.031, "relaxed_positions_of_atoms_that_moved_over_0.15_angstrom": {"Ga3": [10.16, 3.99, 10.86], "Ga4": [3.97, -0.75, 3.38], "Ga5": [3.72, 9.44, 0.2], "Ga6": [2.01, 6.57, 10.03], "Ga8": [7.05, 7.3, 0.08], "Ga9": [10.07, 4.34, 5.74], "Ga12": [-0.85, 6.97, 0.15], "Ga14": [5.1, 8.03, 5.75], "Ga15": [5.34, 1.49, 8.05], "In16": [8.47, 1.67, 8.52], "In17": [6.27, 4.29, 12.4], "In19": [3.81, 6.56, 1.81], "In20": [1.58, 0.75, 2.25], "In21": [7.25, 10.48, 5.42], "In22": [9.8, 1.29, 0.87], "In23": [7.44, 4.72, 9.07], "In24": [11.37, 9.38, 10.24], "In25": [0.94, 8.17, 2.51], "In26": [9.16, 5.77, 3.06], "In27": [4.54, 4.74, 6.86], "In28": [4.26, 4.32, -1.11], "In29": [3.94, 2.89, 3.61], "O30": [9.68, 8.14, 9.81], "O32": [10.89, 5.25, 7.1], "O34": [9.75, 4.21, 1.72], "O38": [3.72, 0.38, 7.98], "O39": [5.32, 7.37, 3.91], "O40": [9.15, 11.0, 9.89], "O41": [10.68, 10.08, 1.28], "O42": [1.45, 2.67, 7.74], "O43": [4.0, 7.9, 7.23], "O45": [3.94, 9.46, 5.05], "O46": [2.22, 10.51, 0.28], "O47": [7.43, 8.69, 1.25], "O48": [5.46, 3.71, 5.06], "O50": [9.65, 8.58, 6.99], "O51": [1.96, 9.78, 3.33], "O52": [8.29, 4.34, 5.46], "O53": [5.65, 2.53, 2.18], "O54": [2.19, 6.63, 3.03], "O55": [0.15, 5.6, -0.67], "O56": [-0.08, 5.05, 4.2], "O57": [3.61, 7.72, 10.29], "O58": [2.89, 5.2, 11.3], "O61": [0.56, 7.91, 4.75], "O62": [8.3, 5.91, 10.9], "O63": [6.66, 0.76, 9.02], "O64": [1.28, 7.73, 8.65], "O65": [5.68, 6.37, 0.86], "O66": [0.39, 2.6, 0.19], "O67": [3.7, 0.92, 2.63], "O68": [2.02, 2.95, 2.57], "O70": [6.72, 8.76, 6.4], "O71": [7.2, 3.11, 7.58], "O72": [5.47, 5.58, 8.67], "O73": [10.71, 2.66, 5.4], "O75": [1.06, 10.56, 8.64], "O76": [4.38, 3.06, 8.05], "O77": [8.97, 3.36, 9.64], "O78": [7.21, 5.17, 3.06], "O79": [0.53, 0.26, 5.7], "O80": [6.67, 8.31, 9.57], "O82": [2.95, 1.89, 5.2], "O83": [6.04, 10.27, 3.58], "O85": [9.88, 7.42, 1.98], "O86": [5.85, 1.2, 6.24], "O88": [1.11, 7.73, 0.43], "O89": [5.14, 10.57, 0.06], "Zn90": [7.88, 8.21, 8.0], "Zn91": [10.38, 6.98, 8.12], "Zn93": [0.18, 3.44, 3.06], "Zn94": [2.07, 3.58, 0.74], "Zn96": [4.91, 7.47, 8.85], "Zn97": [3.97, 0.49, 6.04], "Zn98": [9.0, 9.48, 2.17], "Zn99": [1.82, 9.32, 5.47], "Zn101": [6.84, 1.2, 2.89], "Zn102": [2.36, 1.43, 9.1], "Zn103": [4.54, 1.54, 0.84], "Zn104": [6.16, 8.53, 2.66], "Ir105": [2.53, 9.24, 7.9]}}]}